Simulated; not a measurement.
{"formula": "Bi2I4O13", "space_group": "P2_12_12_1", "property": "relaxed structure and ground state", "method": {"name": "LDA", "program": "dft", "in_general": "The crystal is relaxed with density functional theory in a plane-wave PAW code, using LDA, the local density approximation, with spin. DFT starts from a learned potential's guess (PET-MAD or PET-OMat) where that lies near the starting structure, and from the starting structure too where the guess goes far. A few collinear magnetic orders are tried wherever a moment survives, and the relaxation keeps the starting symmetry unless such an order lowers it. All this is at 0 K, for perfectly ordered crystals, without zero-point energy, spin–orbit coupling, a Hubbard U or long-range dispersion forces.", "caveats": ["Spin–orbit coupling, which is left out, may narrow this gap. In our tests on 266 insulators with bismuth, pooled over methods from PBE and r²SCAN to hybrids and G₀W₀, it took 0.45 eV off the gap in the median, and up to 1.7.", "Its PAW files were made for PBE, and in tests two programs' LDA formation energies typically differed by 0.01 eV per atom, and by 0.02 in oxides."]}, "values": {"volume_Å3_per_atom": 14.54, "density_g_per_cm3": 6.81, "formation_energy_eV_per_atom": -0.886, "band_gap_eV": 2.59, "least_direct_gap_eV": 2.59, "magnetic_order": "none"}, "structure": {"cell": {"a": 5.515, "b": 12.139, "c": 16.511}, "sites": [["Bi", "4a", 0.2257, 0.1542, 0.1762], ["Bi", "4a", 0.2421, 0.5093, 0.1999], ["I", "4a", 0.0733, 0.1427, 0.9701], ["I", "4a", 0.1308, 0.5483, 0.9322], ["I", "4a", 0.1957, 0.8272, 0.234], ["I", "4a", 0.2347, 0.831, 0.9171], ["O", "4a", 0.0114, 0.072, 0.4032], ["O", "4a", 0.0319, 0.5048, 0.5591], ["O", "4a", 0.0465, 0.6288, 0.4244], ["O", "4a", 0.0634, 0.1708, 0.5539], ["O", "4a", 0.0779, 0.5374, 0.8228], ["O", "4a", 0.0953, 0.9422, 0.5472], ["O", "4a", 0.0849, 0.3304, 0.2021], ["O", "4a", 0.0886, 0.8426, 0.8167], ["O", "4a", 0.0937, 0.2957, 0.3955], ["O", "4a", 0.0998, 0.9842, 0.2252], ["O", "4a", 0.0864, 0.1561, 0.8162], ["O", "4a", 0.137, 0.6666, 0.2614], ["O", "4a", 0.201, 0.7188, 0.5581]], "relaxed_in": "LDA", "starting_structure": "a measured one from the Crystallography Open Database", "before_relaxation": {"space_group": "P2_12_12_1", "cell": {"a": 5.683, "b": 12.394, "c": 16.849}, "sites": [["Bi", "4a", 0.216, 0.1559, 0.175], ["Bi", "4a", 0.2277, 0.5123, 0.2027], ["I", "4a", 0.0604, 0.1405, 0.97], ["I", "4a", 0.1202, 0.547, 0.9276], ["I", "4a", 0.1887, 0.8279, 0.2353], ["I", "4a", 0.236, 0.8325, 0.9115], ["O", "4a", 0.0286, 0.0683, 0.3987], ["O", "4a", 0.0369, 0.5066, 0.5579], ["O", "4a", 0.0416, 0.632, 0.4238], ["O", "4a", 0.0634, 0.1642, 0.5576], ["O", "4a", 0.0818, 0.537, 0.8196], ["O", "4a", 0.0861, 0.9418, 0.5498], ["O", "4a", 0.0867, 0.3312, 0.2025], ["O", "4a", 0.0867, 0.8439, 0.8164], ["O", "4a", 0.0963, 0.2881, 0.3918], ["O", "4a", 0.0968, 0.9816, 0.2249], ["O", "4a", 0.1012, 0.1552, 0.8149], ["O", "4a", 0.1296, 0.6646, 0.2623], ["O", "4a", 0.1964, 0.7158, 0.5593]]}}, "measured": ["Measured at 163 K: a = 5.683 Å, b = 12.394 Å and c = 16.849 Å (Cao et al., Inorganic Chemistry, 2011; COD 4327180). The relaxed volume is 6.9% smaller. In the measured cell, the relaxed fractional coordinates put every atom within 0.14 Å of its measured place."], "notes_on_the_results": {"notes": ["Relaxed Bi₂I₄O₁₃: space group P2_12_12_1, 76 atoms in the primitive cell, 14.54 Å³ per atom, 6.81 g/cm³", "Neighbours: Bi1 has 9 O (7 at 2.26 to 2.62 and 2 at 3.03 to 3.05 Å). Bi2 has 8 O (5 at 2.24 to 2.34 and 3 at 2.64 to 2.78 Å). I1 has 4 O (3 at 1.83 to 1.87 and 1 at 2.45 Å) [IO₃ trigonal pyramid]. I2 and I4 have 3 O at 1.82 to 1.85 Å [IO₃ trigonal pyramid]. I3 has 4 O at 1.82 to 2.03 Å. O1, O3 and O13 have 1 I at 1.83 to 1.87 Å and 1 Bi at 2.26 to 2.52 Å (I–O–Bi 116 to 139°). O2 and O11 have 1 I at 1.82 to 1.84 Å and 1 Bi at 2.64 to 2.78 Å (I–O–Bi 116 to 117°). O4 and O9 have 1 I at 1.84 to 1.85 Å. O5 has 1 I at 1.83 Å and 2 Bi at 2.33 and 3.03 Å. O6 has 2 I at 1.82 and 2.45 Å and 1 Bi at 2.62 Å. O7, O10 and O12 have 1 I at 1.87 to 2.03 Å and 2 Bi at 2.24 to 2.34 Å. O8 has 1 I at 1.85 Å and 2 Bi at 2.54 and 2.64 Å. The shortest Bi–Bi distance is 3.73 Å.", "Formation energy: −0.886 eV per atom, from rhombohedral Bi (space group R-3m), solid I₂ (space group Cmce) and O₂ molecules.", "Magnetism: no moments survive from a start with parallel spins.", "Band gap (LDA): 2.59 eV, direct, at Γ. Spin–orbit coupling, which is left out, may narrow this gap. In our tests on 266 insulators with bismuth, pooled over methods from PBE and r²SCAN to hybrids and G₀W₀, it took 0.45 eV off the gap in the median, and up to 1.7."]}, "run_times": {"this_calculation": ["The learned potential PET-MAD, first guess at the structure, which DFT may not use (76 atoms): 23 s on 4 vCPUs (AMD EPYC).", "LDA single point, 2 runs (76 atoms): 38 s (8 k-points, spin-polarised) and 50 s (40 k-points) on 16 vCPUs (AMD EPYC).", "LDA relaxation (76 atoms, 8 k-points, 10 steps): 58 s on 16 vCPUs (AMD EPYC).", "LDA single point with band energies, 2 runs (76 atoms, 8 k-points): 41 s (bands at 4 k-points) and 71 s (bands at 39 k-points) on 16 vCPUs.", "Together these used 70 vCPU-minutes."]}}